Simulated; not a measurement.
{"material": "amorphous SiO₂/largely crystalline HfO₂ with an oxide layer of Ho, at 3.6×10¹⁴ cations/cm²", "family": "thinner and thicker dipole layers between amorphous silica and largely crystalline hafnia", "design": {"dopant": "Ho", "codopant": null, "share": 50, "cations": 4}, "added_cations_1e14_per_cm2": {"Ho": 3.63}, "method": "Learned potentials made this structure. NEP89 quenched the two films, and PET-MAD relaxed them, and then, with every mass set to 25 u, melted the middle of the stack at 5000 K, held it at 3200 K for 4.5 ps, cooled it to 1400 K in 9 ps and then to 100 K, and relaxed it. r²SCAN in our DFT code at 500 eV (PAW, Γ point, dipole correction) then relaxed it for up to 12 steps, towards 0.12 eV/Å. Atoms tagged 0 stayed where the potentials put them, and those tagged 2 moved as one body. The undoped stacks' and crystalline oxides' values were calculated beforehand in our DFT code, with the same PAW files. A threshold shift is the vacuum step of a blank, which is the same stack with a layer of HfO₂, less this stack's. The learned potential is poor for open 4f shells, so it melted Y in place of Ho, and only the DFT relaxation tells the two apart. There Ho is trivalent, with its 4f electrons held in the core, so their levels are left out of the gap. The blank's layer has as many cations as this one. What HSE06 adds to the blank is taken from a blank with eight. No cell was tested for whether bonds still join the silica to the hafnia.", "check_against_measurements": "At this dose the method failed its check. With La, Al and Y, mean shifts from the blank were 0.165 V off, where predicting no shift gives 0.166, though the three came out in the measured order. From the stack with no layer, which wasn't the check's zero, they were 0.05 V off. The measured values were interpolated or scaled from other doses, and the other elements and quantities are unchecked at this one. No measured shift was compared for Ho.", "limits": "There is no silicon channel, gate metal or fixed charge, and the layer was put at the interface by hand. The potentials have no explicit long-range electrostatics. PET-MAD's energies favour large dipoles more than r²SCAN's do, so it probably exaggerates differences between layers. The slab's free faces can set its gap. The melt's height is fixed by an assumed volume for each oxide, which the added thickness mostly repeats.", "note": "This is one small glass. Its step scatters from glass to glass by 0.6 to 1.2 V, depending on the layer, so only the mean of many is a prediction. A state's shares are as our DFT code divides it among the atoms, and another division would give other shares.", "caution": "Some of these results are doubtful; see the notes after them.", "zero_of_the_shifts": "The blank only adds HfO₂ to HfO₂, which should shift nothing, yet its vacuum step lies 0.21 ± 0.05 V from that of the stack with no layer, for an unknown cause. So the zero of these shifts is unsure by about that much, and those from the blank were mostly more negative than the measured ones. This layer's mean shift is negative from the blank and positive from the stack with no layer, so the calculation doesn't show which way it moves a threshold.", "threshold_shift_of_all_cells_V": {"mean": -0.063, "standard_error": 0.062, "cells": 128, "mean_from_the_stack_with_no_layer": 0.15}, "r2SCAN": {"vacuum_step_hafnia_less_silica_eV": -0.64, "slab_gap_eV": 4.57, "highest_filled_state_shares": {"O": 0.95, "Si": 0.0, "Hf": 0.05, "Ho": 0.0}, "lowest_empty_state_shares": {"O": 0.41, "Si": 0.0, "Hf": 0.58, "Ho": 0.0}, "threshold_shift_V": -0.28, "largest_force_left_eV_per_angstrom": 0.109, "dopants": {"Ho": {"effective_coordination_number": 5.18, "oxygen_bond_angstrom": 2.231, "share_of_its_oxygens_on_Si": 0.44, "share_of_its_oxygens_on_Hf": 0.62}}, "Si_O_Si_bridges": 44, "oxygens_on_one_Si": 8, "O_O_bonds": 0}, "structure_from_the_learned_potentials": {"cell_angstrom": [10.5, 10.5, 28.0], "elements": "O Si O Si O O O O O O Si O Si O O O O Si O Si O O O Si O O Si O O O O Si Si Si O O Si O Si O O O O O O O Si Si Si O Si O Si Si O Si O O O O Si O Si Si O O O O O O Si O O Hf O O Hf Hf Hf Hf O Hf O O Hf O Hf Hf Hf Hf O Hf O O O Hf O O Hf Hf O O O O O O O O O O O Hf Hf O O O O O Hf O Hf Hf O Hf Hf O O O Hf O O O O O O O Hf O O O O O O O O O Ho Ho Ho O Ho O O O", "tags": "0111001110100100101001000110011000001110001100011101000001111011111110112112122221121222211112211221122221221212112122212112111222211211111212111111111111", "positions_angstrom": [[3.092, 1.121, 7.629], [3.646, 10.252, 10.717], [5.311, 6.015, 9.789], [6.718, 10.371, 10.556], [2.183, 6.984, 5.838], [3.866, 6.94, 7.879], [1.821, 2.434, 9.418], [10.21, 6.87, 10.635], [3.853, 1.321, 14.603], [9.058, 6.115, 8.547], [3.239, 0.208, 13.57], [5.565, 9.463, 7.471], [1.804, 0.98, 8.595], [0.481, 4.632, 9.25], [3.583, 2.873, 5.815], [0.832, 9.074, 6.477], [7.488, 1.234, 10.116], [8.568, 6.41, 7.037], [2.35, 10.39, 9.705], [7.041, 9.083, 8.033], [3.903, 4.361, 8.112], [7.542, 6.171, 11.046], [1.005, 6.893, 8.15], [4.42, 4.039, 6.598], [9.868, 6.897, 6.148], [3.569, 4.734, 13.909], [7.854, 9.06, 13.278], [9.535, 0.22, 5.469], [8.294, 2.97, 8.098], [9.191, 3.103, 10.702], [7.071, 9.844, 12.064], [8.001, 0.454, 6.001], [0.483, 0.132, 6.203], [3.167, 1.306, 6.024], [6.786, 10.088, 5.263], [8.024, 4.979, 6.414], [3.688, 8.047, 12.65], [5.564, 4.627, 12.032], [6.324, 5.153, 10.714], [7.524, 7.674, 7.279], [7.779, 2.079, 5.823], [0.487, 0.898, 7.65], [7.154, 9.09, 9.629], [9.503, 5.138, 12.429], [7.997, 10.326, 7.53], [5.934, 3.531, 6.805], [3.774, 6.914, 6.234], [7.969, 2.746, 9.703], [1.674, 3.922, 10.075], [3.48, 0.7, 12.022], [7.532, 3.424, 6.746], [6.092, 5.058, 14.566], [3.947, 5.738, 8.985], [5.308, 9.598, 5.874], [4.627, 8.132, 5.523], [0.841, 7.464, 6.626], [4.285, 0.281, 5.457], [5.143, 0.119, 10.21], [7.026, 1.473, 14.981], [3.705, 8.662, 11.153], [10.008, 3.61, 12.039], [4.343, 5.45, 5.77], [0.01, 6.156, 9.191], [5.01, 5.262, 13.396], [6.777, 3.814, 9.958], [4.021, 9.258, 13.717], [1.104, 3.716, 11.6], [2.821, 5.155, 10.089], [9.803, 2.685, 13.307], [1.712, 0.873, 5.392], [8.992, 6.469, 11.678], [6.89, 8.5, 14.429], [3.728, 3.126, 20.73], [6.328, 8.45, 16.363], [1.41, 5.005, 15.593], [8.929, 8.373, 22.684], [1.311, 8.447, 17.455], [10.226, 3.122, 22.313], [2.314, 8.374, 21.212], [4.978, 3.122, 22.314], [6.449, 10.122, 20.922], [5.456, 1.552, 16.034], [0.096, 9.904, 18.128], [8.978, 6.621, 20.727], [8.65, 10.205, 18.509], [8.929, 1.375, 22.684], [10.226, 6.621, 22.312], [10.227, 10.121, 22.313], [7.563, 1.372, 21.209], [1.112, 5.1, 17.558], [0.028, 6.941, 18.002], [3.726, 3.188, 18.499], [5.167, 8.426, 18.444], [8.978, 10.121, 20.727], [3.68, 8.375, 22.688], [6.013, 5.01, 16.546], [7.868, 9.646, 16.823], [3.679, 4.879, 22.688], [2.313, 4.875, 21.213], [4.034, 6.776, 18.586], [7.376, 6.575, 16.97], [0.87, 4.872, 22.735], [3.679, 1.375, 22.687], [8.929, 4.874, 22.685], [1.201, 6.624, 20.924], [2.477, 10.171, 17.118], [8.98, 3.122, 20.726], [6.122, 8.371, 22.732], [9.77, 4.499, 17.948], [6.451, 3.122, 20.924], [7.054, 3.304, 16.983], [4.977, 10.121, 22.314], [1.078, 1.21, 17.498], [8.004, 8.336, 19.114], [6.122, 1.372, 22.735], [7.592, 4.893, 19.162], [1.2, 3.122, 20.925], [1.2, 10.124, 20.924], [7.564, 4.872, 21.209], [7.59, 1.314, 19.136], [2.313, 1.373, 21.213], [8.655, 6.494, 18.552], [5.125, 10.092, 16.535], [7.563, 8.373, 21.209], [4.009, 10.173, 18.456], [2.449, 4.898, 19.112], [4.89, 1.527, 18.163], [3.728, 10.123, 20.729], [4.977, 6.621, 22.313], [6.45, 6.622, 20.922], [3.729, 6.625, 20.728], [4.392, 3.388, 16.358], [9.082, 9.968, 13.852], [0.871, 8.372, 22.736], [4.731, 6.874, 13.069], [1.983, 3.131, 17.364], [8.357, 3.098, 18.456], [4.839, 6.81, 16.337], [9.56, 1.647, 17.562], [0.871, 1.371, 22.737], [2.5, 6.7, 17.27], [6.122, 4.871, 22.735], [2.626, 8.427, 19.086], [1.665, 10.445, 13.641], [2.22, 7.476, 13.03], [8.853, 7.79, 12.664], [9.17, 1.428, 14.893], [2.436, 3.125, 15.052], [0.484, 8.747, 13.605], [0.86, 1.6, 15.598], [2.832, 6.586, 15.066], [4.925, 4.949, 18.37], [2.503, 1.37, 19.095], [1.126, 8.092, 15.507]]}, "structure_after_r2SCAN": {"cell_angstrom": [10.5, 10.5, 28.0], "elements": "O Si O Si O O O O O O Si O Si O O O O Si O Si O O O Si O O Si O O O O Si Si Si O O Si O Si O O O O O O O Si Si Si O Si O Si Si O Si O O O O Si O Si Si O O O O O O Si O O Hf O O Hf Hf Hf Hf O Hf O O Hf O Hf Hf Hf Hf O Hf O O O Hf O O Hf Hf O O O O O O O O O O O Hf Hf O O O O O Hf O Hf Hf O Hf Hf O O O Hf O O O O O O O Hf O O O O O O O O O Ho Ho Ho O Ho O O O", "tags": "0111001110100100101001000110011000001110001100011101000001111011111110112112122221121222211112211221122221221212112122212112111222211211111212111111111111", "positions_angstrom": [[3.092, 1.121, 7.629], [3.672, 10.27, 10.621], [5.318, 6.038, 9.75], [6.672, 10.406, 10.487], [2.183, 6.984, 5.838], [3.866, 6.94, 7.879], [1.804, 2.44, 9.422], [10.144, 6.954, 10.613], [3.58, 1.433, 14.465], [9.058, 6.115, 8.547], [3.1, 0.304, 13.399], [5.565, 9.463, 7.471], [1.804, 0.98, 8.595], [0.468, 4.667, 9.307], [3.583, 2.873, 5.815], [0.832, 9.074, 6.477], [7.49, 1.252, 10.091], [8.568, 6.41, 7.037], [2.325, 10.371, 9.672], [7.041, 9.083, 8.033], [3.903, 4.361, 8.112], [7.497, 6.126, 11.052], [1.005, 6.893, 8.15], [4.42, 4.039, 6.598], [9.868, 6.897, 6.148], [3.265, 4.732, 13.731], [7.67, 9.091, 13.212], [9.535, 0.22, 5.469], [8.294, 2.97, 8.098], [9.14, 3.175, 10.69], [6.913, 9.904, 12.008], [8.001, 0.454, 6.001], [0.483, 0.132, 6.203], [3.167, 1.306, 6.024], [6.786, 10.088, 5.263], [8.024, 4.979, 6.414], [3.53, 8.112, 12.574], [5.402, 4.656, 11.973], [6.262, 5.142, 10.709], [7.524, 7.674, 7.279], [7.779, 2.079, 5.823], [0.487, 0.898, 7.65], [7.168, 9.101, 9.623], [9.512, 5.225, 12.408], [7.997, 10.326, 7.53], [5.934, 3.531, 6.805], [3.774, 6.914, 6.234], [7.936, 2.774, 9.696], [1.66, 3.923, 10.103], [3.57, 0.756, 11.896], [7.532, 3.424, 6.746], [5.773, 5.029, 14.506], [3.947, 5.738, 8.985], [5.308, 9.598, 5.874], [4.627, 8.132, 5.523], [0.841, 7.464, 6.626], [4.285, 0.281, 5.457], [5.13, 0.146, 10.028], [6.678, 1.501, 14.815], [3.738, 8.697, 11.083], [9.946, 3.677, 12.028], [4.343, 5.45, 5.77], [-0.0, 6.188, 9.206], [4.732, 5.26, 13.309], [6.714, 3.803, 9.946], [3.812, 9.326, 13.654], [1.059, 3.701, 11.622], [2.825, 5.144, 10.092], [9.658, 2.78, 13.294], [1.712, 0.873, 5.392], [8.929, 6.521, 11.654], [6.639, 8.497, 14.272], [3.237, 3.184, 20.492], [5.894, 8.52, 16.157], [1.013, 5.032, 15.319], [8.437, 8.431, 22.446], [0.884, 8.494, 17.191], [9.734, 3.18, 22.074], [1.823, 8.432, 20.973], [4.486, 3.18, 22.076], [5.958, 10.18, 20.684], [5.141, 1.681, 15.914], [-0.347, 9.945, 17.862], [8.486, 6.679, 20.488], [8.219, 10.243, 18.285], [8.437, 1.433, 22.446], [9.734, 6.679, 22.074], [9.735, 10.179, 22.075], [7.071, 1.43, 20.97], [0.647, 5.149, 17.277], [-0.441, 7.003, 17.675], [3.242, 3.258, 18.272], [4.695, 8.476, 18.228], [8.486, 10.179, 20.489], [3.188, 8.433, 22.449], [5.59, 5.089, 16.471], [7.449, 9.672, 16.614], [3.188, 4.937, 22.45], [1.822, 4.933, 20.974], [3.542, 6.845, 18.37], [6.919, 6.673, 16.794], [0.378, 4.93, 22.496], [3.188, 1.433, 22.449], [8.438, 4.932, 22.447], [0.709, 6.682, 20.685], [2.069, 10.214, 16.901], [8.488, 3.18, 20.488], [5.631, 8.429, 22.494], [9.31, 4.564, 17.721], [5.959, 3.18, 20.685], [6.551, 3.294, 16.824], [4.485, 10.179, 22.075], [0.652, 1.242, 17.268], [7.549, 8.394, 18.891], [5.63, 1.43, 22.497], [7.118, 4.95, 18.9], [0.709, 3.18, 20.687], [0.709, 10.182, 20.686], [7.072, 4.93, 20.971], [7.165, 1.36, 18.896], [1.821, 1.431, 20.974], [8.225, 6.558, 18.332], [4.767, 10.207, 16.385], [7.071, 8.431, 20.971], [3.578, 10.246, 18.241], [1.93, 4.958, 18.869], [4.431, 1.609, 18.023], [3.237, 10.181, 20.49], [4.485, 6.679, 22.074], [5.958, 6.68, 20.684], [3.238, 6.683, 20.49], [3.943, 3.474, 16.208], [8.864, 10.036, 13.793], [0.38, 8.43, 22.498], [4.48, 6.884, 13.038], [1.512, 3.182, 17.104], [7.923, 3.149, 18.248], [4.392, 6.838, 16.143], [9.119, 1.719, 17.273], [0.38, 1.429, 22.498], [2.041, 6.736, 17.013], [5.63, 4.929, 22.496], [2.141, 8.465, 18.851], [1.517, 10.615, 13.274], [2.014, 7.608, 12.832], [8.715, 7.866, 12.585], [8.815, 1.503, 14.779], [2.051, 3.14, 14.844], [0.311, 8.948, 13.362], [0.529, 1.544, 15.37], [2.441, 6.581, 14.832], [4.439, 5.02, 18.233], [2.021, 1.438, 18.865], [0.818, 8.185, 15.225]]}, "notes_on_the_results": {"known_limit": "Where our DFT code holds a lanthanide's 4f shell in the core, it uses pslibrary's PAW files with an added f projector. That projector was set by agreement with VASP, so a repeat in VASP isn't wholly independent. "}, "run_times": ["melt and quench of 2 cells with the learned potential PET-MAD, 64 runs (154 atoms): 1,901 to 5,498 s each on 4 vCPUs (AMD EPYC, Intel Xeon).", "r²SCAN relaxation in our DFT code, 128 runs (154 atoms): 103 to 530 s each on 16 vCPUs (AMD EPYC, Intel Xeon).", "HSE06 single point in our DFT code, 4 runs (154 atoms): 610 to 1,066 s each on 16 vCPUs (AMD EPYC, Intel Xeon)."]}